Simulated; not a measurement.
{"formula": "K2GeSi6O15", "space_group": "Cc", "property": "refractive index and optical absorption", "method": {"name": "r²SCAN by independent particles, moved to HSE06's gap, without excitons, local fields, phonons or spin–orbit coupling", "program": "dft", "known_error": "In our tests on 54 crystals with direct gaps over 1.2 eV, it missed the refractive index measured below the gap by 3% on average, while Abbe numbers were about a quarter too high, and absorption near the edge was often only half the measured."}, "notes": ["The onsets share the error of HSE06's gap. In our tests on 19 crystals other than halides to which it gave over 6 eV, HSE06 missed the measured gap, mostly an edge of absorption, by 0.65 eV on average, and was usually too narrow.", "The remaining notes are on the crystal's structure and ground state.", "The gap in r²SCAN is typically 20 to 30% too narrow, by our tests."], "structure": {"cell": {"a": 12.576, "b": 7.165, "c": 14.807, "beta": 106.89}, "sites": [["K", "4a", 0, 0.0579, 0], ["K", "4a", 0.0365, 0.3134, 0.3067], ["Ge", "4a", 0.2912, 0.2487, 0.8813], ["Si", "4a", 0.0575, 0.2253, 0.7313], ["Si", "4a", 0.2225, 0.4915, 0.5391], ["Si", "4a", 0.2253, 0.0372, 0.2142], ["Si", "4a", 0.2659, 0.0753, 0.5196], ["Si", "4a", 0.3296, 0.4126, 0.2494], ["Si", "4a", 0.4901, 0.0439, 0.0367], ["O", "4a", 0.0317, 0.342, 0.6341], ["O", "4a", 0.096, 0.0158, 0.7082], ["O", "4a", 0.0969, 0.4263, 0.025], ["O", "4a", 0.1494, 0.3325, 0.812], ["O", "4a", 0.2024, 0.2757, 0.5003], ["O", "4a", 0.224, 0.0463, 0.9258], ["O", "4a", 0.2347, 0.0292, 0.1066], ["O", "4a", 0.2353, 0.2547, 0.2484], ["O", "4a", 0.2929, 0.3915, 0.9866], ["O", "4a", 0.2909, 0.4755, 0.6501], ["O", "4a", 0.31, 0.1039, 0.7808], ["O", "4a", 0.3582, 0.4499, 0.8373], ["O", "4a", 0.4004, 0.1137, 0.5488], ["O", "4a", 0.439, 0.176, 0.9485], ["O", "4a", 0.4428, 0.2939, 0.2584]], "relaxed_in": "r²SCAN", "starting_structure": "a measured one from the Crystallography Open Database"}, "values": {"refractive_index_at_long_wavelengths": 1.55, "electronic_permittivity": 2.41, "refractive_index_at_589_nm": 1.56, "birefringence_at_long_wavelengths": 0.007, "birefringence_at_589_nm": 0.007, "abbe_number": 81, "onset_of_direct_absorption_at_1_per_μm_eV": 7.31, "onset_above_band_gap_eV": 0.79, "onset_of_direct_absorption_at_10_per_μm_eV": 8.34, "direct_absorption_at_589_nm_per_μm": 0, "efficiency_of_an_ideal_solar_cell_0.5_μm_thick_by_direct_absorption_percent": 0.0}, "ground_state": {"method": "r²SCAN", "program": "dft", "energy_above_hull_meV_per_atom": 0, "magnetic_order": "none"}, "notes_on_the_results": {"notes": ["Every transition is moved up by 1.16 eV, which makes the least direct gap 6.65 eV, as in HSE06. The band gap in HSE06 is 6.51 eV, and without phonons nothing is absorbed between the two.", "The transition across r²SCAN's least direct gap, at Γ, is weak: its Kane energy 2|p|²/m is 0.03 eV, as a mean over polarisations. That is summed over the 2 transitions within about 0.03 eV of the lowest. The first transition at that point whose mean Kane energy is 1 eV or more lies 1.67 eV higher.", "Direct absorption that is under 1 per μm, but can still matter in a thick piece, begins at the least direct gap of 6.65 eV.", "Some polarisation reaches 1 per μm at 6.98 eV, and at 7.41 eV all of them do, a spread of 0.42 eV. The first polarisation lies at 4° from c and the last at 32° from a, 70° apart.", "Up to 14 eV, the mean ε₂, smoothed by 0.1 eV, has a peak of 2.6 at 13.3 eV."]}, "run_times": {"this_property": ["HSE06 single point with band energies (48 atoms, 15 k-points, bands at 6 k-points): 4.2 min on 16 vCPUs (AMD EPYC).", "r²SCAN single point with independent-particle optics (48 atoms, 30 k-points, 285 bands, k·p interpolation between the k-points): 69 s on 16 vCPUs (AMD EPYC).", "r²SCAN single point with independent-particle optics (48 atoms, 30 k-points, 1 k-point for the optics, 88 empty bands): 35 s on 16 vCPUs (AMD EPYC).", "Together these used 96 vCPU-minutes."]}}